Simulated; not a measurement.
{"formula": "SrPuO3", "space_group": "Pnma", "property": "Bader charges", "method": {"name": "r²SCAN+U (U = 1 eV on Pu), with Bader's analysis of the density", "program": "our DFT code", "known_error": "In our tests on over 100 crystals, our DFT code's and VASP's mean charges of an element differed by 0.01 e in the median, and by about 0.3 e at most, in perchlorates, where our DFT code's match a calculation with all the electrons."}, "notes": ["A Bader charge is not an oxidation state: in a salt it's usually smaller, and in an alloy it also counts how the atoms share the space.", "Our own script averages the atoms' charges, and gives any maximum of the density on a bond between two like atoms of a non-metal or metalloid to those atoms.", "The values leave out spin–orbit coupling.", "The remaining notes are on the crystal's structure and ground state.", "r²SCAN+U can choose the wrong magnetic order, or give one to a crystal that really has none."], "caution": "The crystal's structure or ground state is in some doubt; see the notes after the results.", "values": {"mean_charges_e": {"Sr": 1.61, "Pu": 2.4, "O": -1.34}, "mean_basin_volumes_Å3": {"Sr": 17.1, "Pu": 16.1, "O": 15.2}}, "structure": {"cell": {"a": 6.164, "b": 8.56, "c": 5.965}, "sites": [["Sr", "4c", 0.048, 0.25, 0.4864], ["Pu", "4a", 0, 0, 0], ["O", "4c", 0.4521, 0.25, 0.6044], ["O", "8d", 0.2043, 0.5574, 0.7022]], "relaxed_in": "r²SCAN+U (U = 1 eV on Pu)", "starting_structure": "a calculated one from the Open Quantum Materials Database"}, "ground_state": {"method": "r²SCAN+U", "program": "our DFT code", "energy_above_hull_meV_per_atom": 26, "magnetic_order": "ferromagnetic"}, "notes_on_the_results": {"notes": ["The remaining notes are on the crystal's structure and ground state.", "The ground state's moments on plutonium are the spins alone, without the orbital moments that spin–orbit coupling brings. The real moments on plutonium, and their order, may be quite different, or they may vanish."]}, "run_times": {"this_property": ["Our DFT code, r²SCAN+U single point with Bader charges (20 atoms, 256 k-points, spin-polarised): 2.5 min on 16 vCPUs (Intel Xeon)."]}}